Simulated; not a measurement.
{"formula": "Sr3GeS4", "space_group": "Pmn2_1", "property": "Seebeck coefficient against doping and temperature", "of": {"carriers": "electrons"}, "method": {"name": "Boltzmann equation at a constant relaxation time, on HSE06's bands with spin–orbit coupling, as our own script fitted them to its levels and r²SCAN's", "program": "The DFT code and BoltzTraP2 26.3.1", "known_error": "In our only tests with gaps over 1 eV in r²SCAN, on three oxides and TiCoSb, whose gaps reach 2.2 eV, it fell short of all 14 measured coefficients, typically by a third. Our checks add no k-points between the lines that a note describes, so a value can occasionally be off by several times what they show, above all where many bands cross near an edge, as in a supercell."}, "notes": ["Each mass is that of one parabolic band with as many electrons and the same conductivity or Seebeck coefficient.", "While one sign of carrier conducts, the coefficient depends on how the relaxation time changes with energy, and not on its length. The second set of values has scattering in proportion to the density of states, which in doped crystals missed measurements by more, nearly always falling short, and sometimes had the wrong sign.", "Doping only moves the Fermi level in the static crystal's bands, which is crude at 10²¹ per cm³. Phonon drag and polarons are left out, and whether the crystal can be so doped or so heated isn't calculated.", "The remaining notes are on the crystal's structure and ground state.", "The gap in r²SCAN+rVV10 is typically 20 to 30% too narrow, by our tests."], "caution": "Some of these results are doubtful; see the notes after them.", "values": {"net_doping_per_cm3": [1e+18, 1e+19, 1e+20, 1e+21], "seebeck_coefficient_microvolt_per_K": {"300 K": [-496, -299, -109, -40], "600 K": [-569, -371, -180, -76], "900 K": [-628, -430, -239, -109]}, "seebeck_coefficient_with_scattering_by_density_of_states_microvolt_per_K": {"300 K": [-472, -277, -95, -11], "600 K": [-536, -338, -141, -19], "900 K": [-573, -375, -178, -33]}, "seebeck_coefficient_by_axis_microvolt_per_K": {"a": {"300 K": [null, null, null, -76], "600 K": [null, null, -439, -130], "900 K": [-841, -641, -430, -172]}, "b": {"300 K": [-496, -298, -109, -37], "600 K": [-567, -369, -177, -70], "900 K": [-622, -424, -232, -102]}, "c": {"300 K": [-497, -299, -109, -37], "600 K": [-567, -369, -178, -71], "900 K": [-623, -425, -234, -103]}}, "conductivity_over_relaxation_time_1e18_per_ohm_m_s": {"300 K": [0.072, 0.71, 6.8, 49], "600 K": [0.066, 0.66, 6.3, 48], "900 K": [0.06, 0.6, 5.8, 47]}, "conductivity_over_relaxation_time_by_axis_1e18_per_ohm_m_s": {"a": {"300 K": [null, null, null, 13], "600 K": [null, null, 0.22, 13], "900 K": [0.0044, 0.044, 0.54, 13]}, "b": {"300 K": [0.11, 1.1, 10, 67], "600 K": [0.1, 0.99, 9.5, 66], "900 K": [0.089, 0.89, 8.5, 64]}, "c": {"300 K": [0.11, 1.0, 10, 66], "600 K": [0.096, 0.96, 9.2, 66], "900 K": [0.087, 0.86, 8.3, 64]}}, "fermi_level_above_the_conduction_band_bottom_eV": {"300 K": [-0.09, -0.02, 0.06, 0.33], "600 K": [-0.22, -0.1, 0.04, 0.32], "900 K": [-0.38, -0.2, -0.01, 0.29]}, "conductivity_mass_in_electron_masses": {"300 K": [0.39, 0.39, 0.41, 0.58], "600 K": [0.43, 0.43, 0.45, 0.58], "900 K": [0.47, 0.47, 0.49, 0.6]}, "seebeck_mass_in_electron_masses": {"300 K": [1.0, 1.0, 0.86, 1.3], "600 K": [0.9, 0.89, 0.87, 1.3], "900 K": [0.94, 0.94, 0.96, 1.3]}, "highest_power_factor_over_relaxation_time_1e10_W_per_m_K2_s": {"300 K": 9.4, "600 K": 28, "900 K": 56}, "doping_at_that_power_factor_per_cm3": {"300 K": 5e+19, "600 K": 1e+21, "900 K": 1e+21}, "seebeck_coefficient_at_that_power_factor_microvolt_per_K": {"300 K": -166, "600 K": -76, "900 K": -109}, "with_a_coefficient_of_at_least_100_microvolt_per_K": {"highest_power_factor_over_relaxation_time_1e10_W_per_m_K2_s": {"600 K": 21}, "doping_at_that_power_factor_per_cm3": {"600 K": 4e+20}, "seebeck_coefficient_at_that_power_factor_microvolt_per_K": {"600 K": -101}}, "gap_of_these_bands_eV": 2.76}, "structure": {"cell": {"a": 11.847, "b": 5.963, "c": 5.966}, "sites": [["Sr", "2a", 0, 0.2444, 0], ["Sr", "4b", 0.2499, 0.249, 0.4967], ["Ge", "2a", 0, 0.7767, 0.4672], ["S", "2a", 0, 0.1764, 0.4975], ["S", "2a", 0, 0.7471, 0.068], ["S", "4b", 0.2487, 0.7496, 0.4949]], "relaxed_in": "r²SCAN+rVV10", "starting_structure": "a calculated one from the Alexandria database"}, "ground_state": {"method": "r²SCAN+rVV10", "program": "dft", "energy_above_hull_meV_per_atom": 56, "magnetic_order": "none"}, "notes_on_the_results": {"notes": ["The bands are r²SCAN's, corrected by a fit to HSE06's own levels at 35 k-points. Near the edges the fit misses a point that is left out of it by about 2 meV, on average.", "The bands have a gap of 2.76 eV, against a gap of 2.36 eV in r²SCAN with spin–orbit coupling.", "Within 0.3 eV of their bottom, the conduction bands have minima at the zone-boundary point k = (0.5, 0.5, 0.5) (one valley), at the zone-boundary point k = (0.5, 0.5, 0.5) (one valley, 0.02 eV higher), at Γ (one valley, 0.19 eV higher), at Γ (one valley, 0.23 eV higher) and further off at other points. Here k is in the reciprocal axes of the conventional cell. Valleys with a barrier of under 15 meV between them count as one. Where two bands cross, the interpolation can make the crossing look like a valley.", "The sums count the calculated bands' states within 1.2 eV of the band edges, with BoltzTraP2's limit on the Fermi function's argument (fd._FD_XMAX) set to 60. For the second set, our script finds the mean squared velocity at each energy in bins of 0.005 meV, on up to eight randomly shifted k-meshes.", "BoltzTraP2 interpolated the bands from 675 k-points that symmetry leaves distinct, and misses further points near the edges by about 1 meV. The crystal's lattice planes lie up to 11.8 Å apart, so each k-point near a band edge was put on a line of 16 across the zone, at right angles to those planes. As a check, the sums were repeated with lines of half as many, and with a Fourier series that is smoother from one line to the next, each time with other random shifts. That changes the given tables of Seebeck coefficients and conductivities by 5% or less, with a coefficient's size taken as at least 86 μV/K and at most 500. Any that it changes by over 5%, or doesn't give, is null, as is an axis's coefficient wherever its conductivity is. So is any mass or power factor that rests on one, or itself changes by over 10%, or whose best doping isn't settled. The values along an axis are null wherever it conducts under 2% as well as the best, since the fit's errors of a few meV can exceed the bands' own dispersion along it.", "The values without an axis are for grains of all orientations side by side. It can conduct under 5% as well along a as it does at best, so the coefficient there is of little use.", "The highest power factor is sought among the dopings of 10¹⁷ to 10²¹ per cm³ that give the coefficient the carriers' own sign, and leave the Fermi level within 0.5 eV of the gap. At 600 and 900 K it is still rising at one of those limits. At 600 K its coefficient is under 100 μV/K in size, so the carriers' own conduction of heat would leave a poor thermoelectric."]}, "run_times": {"this_property": ["r²SCAN single point, 2 runs (16 atoms): 18 s (24 k-points) and 38 s (100 k-points) on 4 vCPUs (AMD EPYC).", "r²SCAN single point with band energies (16 atoms, 24 k-points, bands at 57 k-points): 19 s on 16 vCPUs (AMD EPYC).", "r²SCAN single point with band energies (16 atoms, 24 k-points, bands at 14 k-points): 25 s on 4 vCPUs (AMD EPYC).", "r²SCAN+SOC single point with band energies, 6 runs (16 atoms, 24 k-points): from 16 s (bands at 5 k-points) to 78 s (bands at 94 k-points) on 16 vCPUs (AMD EPYC), summing to 4.0 min.", "Gaussian-process model of a hybrid's correction to the bands, 3 runs: 2 s each on 4 vCPUs (AMD EPYC), summing to 6 s.", "HSE06+SOC single point with band energies, 2 runs (16 atoms, 8 k-points, light settings): 3.3 min (bands at 12 k-points) and 6.5 min (bands at 18 k-points) on 16 vCPUs (AMD EPYC).", "r²SCAN+SOC single point with band energies, 5 runs (16 atoms, 24 k-points): from 2.2 min (bands at 98 k-points) to 3.1 min (bands at 97 k-points) on 16 vCPUs (Intel Xeon), summing to 13 min.", "BoltzTraP2, band interpolation and Boltzmann transport, 3 runs (16 atoms, 28 bands): from 14 s (362 irreducible k-points) to 33 s (675 irreducible k-points) on 4 vCPUs (AMD EPYC), summing to 72 s.", "BoltzTraP2, band interpolation and search for valleys (16 atoms, 28 bands, 193 irreducible k-points): 3 s on 4 vCPUs (AMD EPYC).", "Together these used 7.5 vCPU-hours."]}}